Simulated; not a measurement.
{"formula": "Ti5TaC3", "space_group": "C2/m", "property": "relaxed structure and formation energy", "method": {"name": "r²SCAN", "program": "dft", "known_error": "On alloys and other crystals with few anions or none in our tests, it missed measured formation enthalpies by 0.05 eV per atom and volumes by 1.5% on average. Its competing phases and elements may have used one too. Put on one zero, their energies agreed within 0.13 meV per atom in nine of ten, but about one magnetic run in fifty ended in another state."}, "notes": ["A learned potential took the relaxation's first steps, and DFT finished it. No distortion of lower symmetry was looked for, except any that an order of spins or orbitals brings, so the crystal may be unstable against one.", "The values with spin–orbit coupling rest on a further run, with no atom moved. All the others leave it out.", "The hull is built from a list of measured and predicted phases of these elements, in the same method. Most of those were relaxed by a learned potential and then loosely by DFT, which in a few left the potential's cell as it was.", "In our tests the cohesive energies of 22 transition metals missed by 0.4 eV per atom on average, and a compound carries its elements' errors in proportion.", "The states at the Fermi level are averaged over about 0.1 eV.", "A label such as Ti1 counts that element's sites, in the structure's order.", "The formation energy is relative to ω-Ti (lower in r²SCAN than its usual form), bcc Ta and graphite.", "Our list of phases has no other structure of this formula, so none was compared."], "values": {"formation_energy_eV_per_atom": -0.726, "energy_above_hull_meV_per_atom": 28, "cohesive_energy_eV_per_atom": 6.75, "band_gap_eV": 0.0, "states_at_fermi_level_per_eV_per_atom": 0.53, "unenhanced_sommerfeld_coefficient_mJ_per_K2_per_mol_of_atoms": 1.25, "density_g_per_cm3": 6.34, "volume_Å3_per_atom": 13.27, "magnetic_order": "none", "formation_energy_with_spin_orbit_eV_per_atom": -0.725, "band_gap_with_spin_orbit_eV": 0.0, "states_at_fermi_level_with_spin_orbit_per_eV_per_atom": 0.53, "dimensions_of_bonding": 3, "is_polar": false, "nearest_neighbours_Å": {"Ti–C": 2.11, "Ta–C": 2.13}, "neighbours": {"Ti1 and Ti2": "3 C at 2.11 to 2.14 Å, 9 Ti at 2.85 to 3.16 Å and 2 Ta at 2.90 to 3.12 Å", "Ti3": "3 C (1 at 2.11, 1 at 2.13 and 1 at 2.14 Å), 10 Ti at 2.89 to 3.16 Å and 1 Ta at 3.14 Å", "Ti4": "3 C (2 at 2.12 and 1 at 2.14 Å), 8 Ti at 2.87 to 3.18 Å and 3 Ta (1 at 3.00, 1 at 3.02 and 1 at 3.03 Å)", "Ta": "3 C (2 at 2.13 and 1 at 2.16 Å) and 11 Ti at 2.90 to 3.14 Å", "C1 and C2": "2 Ta at 2.13 Å and 4 Ti at 2.13 to 2.14 Å [CTa₂Ti₄ octahedron, angles 84 to 96°]", "C3": "6 Ti (3 at 2.11, 2 at 2.12 and 1 at 2.13 Å) [CTi₆ octahedron, angles 85 to 95°]", "C4": "5 Ti (1 at 2.11, 2 at 2.12 and 2 at 2.14 Å) and 1 Ta at 2.16 Å [CTi₅Ta octahedron, angles 85 to 96°]"}, "lowest_mixture_of_other_formulas": [{"formula": "Ti3C2", "space_group": "Fddd", "share_of_atoms": 0.833, "formation_energy_eV_per_atom": -0.903, "structure_is_from": "Alexandria"}, {"formula": "Ta", "space_group": "P-42_1m", "share_of_atoms": 0.111, "formation_energy_eV_per_atom": -0.01, "lies_below_the_elements_reference": true, "structure_is_from": "the Materials Project"}, {"formula": "Ti", "share_of_atoms": 0.056}], "energy_above_that_mixture_meV_per_atom": 28}, "structure": {"cell": {"a": 9.509, "b": 7.107, "c": 7.805, "beta": 115.04}, "sites": [["Ti", "4g", 0, 0.2995, 0], ["Ti", "4i", 0.2333, 0, 0.0289], ["Ti", "4i", 0.432, 0, 0.6343], ["Ti", "8j", 0.1689, 0.2018, 0.6692], ["Ta", "4i", 0.0989, 0, 0.3006], ["C", "2a", 0, 0, 0], ["C", "2c", 0, 0, 0.5], ["C", "4i", 0.3343, 0, 0.8348], ["C", "4i", 0.3361, 0, 0.332]], "relaxed_in": "r²SCAN", "before_relaxation": {"source": "a calculated one from the Alexandria database", "space_group": "C2/m", "cell": {"a": 9.542, "b": 7.125, "c": 7.837, "beta": 115.1}, "sites": [["Ti", "4g", 0, 0.2994, 0], ["Ti", "4i", 0.2338, 0, 0.0291], ["Ti", "4i", 0.432, 0, 0.6345], ["Ti", "8j", 0.1687, 0.2021, 0.669], ["Ta", "4i", 0.0993, 0, 0.301], ["C", "2a", 0, 0, 0], ["C", "2c", 0, 0, 0.5], ["C", "4i", 0.334, 0, 0.8346], ["C", "4i", 0.3363, 0, 0.3321]]}}, "notes_on_the_results": {"notes": ["Through their 3 C, Ti1 and Ti3 each share an edge with 1 Ti, and corners with 11 Ti (Ti–C–Ti 90 to 180°) and 2 Ta. Through its 3 C, Ti2 shares an edge with 1 Ta, and corners with 12 Ti (Ti–C–Ti 90 to 180°) and 1 Ta. Through its 3 C, Ti4 shares an edge with 1 Ti, and corners with 10 Ti (Ti–C–Ti 90 to 180°) and 3 Ta. Through its 3 C, Ta shares an edge with 1 Ti, and corners with 11 Ti and 2 Ta (Ta–C–Ta 180°).", "The relaxed crystal is itself among the listed phases, one from Alexandria.", "No lower state came from starting with parallel spins."]}, "run_times": {"relaxation_and_ground_state": ["The learned potential PET-MAD, first guess at the structure, which DFT may not use (18 atoms): 12 s on 4 vCPUs (Intel Xeon).", "r²SCAN single point (18 atoms, 45 k-points, spin-polarised): 22 s on 4 vCPUs (AMD EPYC).", "r²SCAN single point, 4 runs (18 atoms): from 8 s (144 k-points, light settings) to 16 s (144 k-points, spin-polarised, light settings) on 16 vCPUs (AMD EPYC), summing to 49 s.", "r²SCAN relaxation (18 atoms, 189 k-points, 5 steps): 18 s on 16 vCPUs (AMD EPYC).", "r²SCAN single point with band energies (18 atoms, 192 k-points, bands at 257 k-points): 25 s on 16 vCPUs (AMD EPYC).", "r²SCAN single point with density of states (18 atoms, 75 k-points, 600-point k-mesh for the density of states): 13 s on 16 vCPUs (AMD EPYC).", "r²SCAN+SOC single point with density of states (18 atoms, 75 k-points, 600-point k-mesh for the density of states): 55 s on 16 vCPUs (AMD EPYC).", "Together these used 45 vCPU-minutes."]}}